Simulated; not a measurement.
{"material": "P-3m1 Sb₂Te(0001) on Pm-3m NdZn(110)", "family": "joints between two conductors", "design": {"substrate": "NdZn", "film": "Sb2Te", "fit": 1}, "method": "One abrupt interface between two stoichiometric slabs in vacuum, at 0 K, with the film strained to the substrate. Indices are on the axes of each space group's standard setting. Each crystal was relaxed beforehand in r²SCAN+rVV10 in VASP. The learned potential PET-MAD ranked its faces and endings, and with D3 chose the arrangement, and but for magnetic metals and some other magnets set the film's thinning and inner displacements and each slab's far face, which DFT holds as they are. r²SCAN+rVV10 in our DFT code (PAW, 480 eV, dipole correction) relaxed up to 6 Å on each side of the interface, and the same atoms of each slab alone, for up to three pairs of endings. The values are those of the pair with the highest work of separation less the cost of its two cuts, which is the potential's less what the bare slabs gain in DFT.", "check_against_measurements": {"summary": "The works were compared with published values for 30 pairs. The 6 pairs of solid elements, whose values rest on estimated surface energies, were 0.27 J/m² off (root mean square), but the 24 of a metal on a carbide, nitride or boride, mostly measured as liquid drops and then raised by 28% (the median by which the solid metals' calculated surface energies exceed their liquids' measured surface tensions), were 1.3 J/m² too high on average, and their differences hardly beat predicting none (1.15 against 1.26 J/m²). The work functions of 41 faces, nearly all of elements, were 0.31 eV off, and 0.11 eV too low on average. Works between other compounds, and the distance, are unchecked. About a fifth of the library was added after this comparison: most of its magnets, ordered alloys and semimetals, every crystal of over 24 atoms, and those with Pr, Nd or a noble gas.", "properties": {"work of separation": {"bar": "missed, with an error in a change of 1.18 J/m², against a bar of 0.45 and 1.44 for predicting no change", "least_change_taken_as_resolved": "1.45 J/m²"}, "contact potential": {"bar": "missed, with an error in a change of 0.41 eV, against a bar of 0.30 and 0.82 for predicting no change", "least_change_taken_as_resolved": "0.45 eV"}}}, "warnings": ["The 4f electrons of Nd are held in the core, as for a trivalent atom, by pslibrary's PAW files with an added f projector that was set by agreement with VASP.", "Nothing tests how far the two crystals would react in time, or whether this interface could be grown. Other faces, endings or oxygen contents can give very different values."], "caution": "Some of these results are doubtful; see the notes after them.", "substrate": {"formula": "NdZn", "space_group": "Pm-3m", "lattice_lengths_A": [3.652, 3.652, 3.652], "face": "(110)", "cells_in_the_ending": 1, "outer_planes_before_relaxing": "NdZn, NdZn at 2.6 Å", "on_the_relaxed_bare_face": "each element's outermost atom lies at a depth of 0.0 Å for Nd and 0.1 Å for Zn", "bare_work_function_eV": 3.42}, "film": {"formula": "Sb2Te", "space_group": "P-3m1", "lattice_lengths_A": [4.316, 4.316, 17.768], "face": "(0001)", "cells_in_the_ending": 1, "outer_planes_before_relaxing": "Te, Sb at 1.7 Å", "on_the_relaxed_bare_face": "each element's outermost atom lies at a depth of 0.0 Å for Te and 1.7 Å for Sb", "note": "The lattice lengths are the unstrained crystal's, and the bare levels the strained film's.", "bare_work_function_eV": 4.48}, "fit": "7 cells of Sb₂Te(0001) on 6 of NdZn(110), with [1-100] along [001], in 113.2 Å² and 123 atoms; the film is strained by +2.6% and −2.3% in the plane and +0.1% along its normal", "values": {"work_of_separation_J_per_m2": 1.74, "shortest_distance_across_A": 2.64, "contact_potential_eV": 1.06}, "standard_errors": {}, "definitions": {"work_of_separation_J_per_m2": "The energy to part the interface into two relaxed slabs, with the film still strained.", "shortest_distance_across_A": "The shortest distance between an atom of the substrate and one of the film.", "contact_potential_eV": "The film's work function less the substrate's, on the bare faces that join."}, "search": ["the learned potential PET-MAD, with D3's dispersion, relaxed 32 placings of 2 pairs of endings, and has a work of separation of 1.89 J/m² for this one", "NdZn ends, before relaxing and in one cell of its face, in NdZn, NdZn at 2.6 Å", "Sb₂Te ends, before relaxing and in one cell of its face, in Te, Sb at 1.7 Å", "the potential has no spin, and was given La in place of Nd"], "other_endings": ["in the same DFT with Sb₂Te ending in Sb, Sb at 1.5 Å, which ranks 0.33 J/m² behind: contact potential +0.97 eV and work of separation 1.41 J/m², with a bare work function of 4.40 eV for Sb₂Te and Sb–Zn nearest across (its joined cell's furthest atom, of Sb, moved 1.54 Å; less sure, for a rearranged joined cell and a slab that may have changed form)"], "bonding": "shortest distance across 2.64 Å (Te–Zn, the film's atom first); contacts within 1.17 times their covalent radii and 0.7 Å of both atoms' shortest: Te–Zn 5.3 per nm² at 2.64–2.82 Å, Te–Nd 16.8 per nm² at 3.07–3.42 Å, Sb–Nd 3.5 per nm² at 3.16–3.48 Å", "structure": {"cell_A": [[-7.304, 0.0, 0.0], [-3.652, -15.494, 0.0], [0.0, 0.0, 43.2]], "symbols": "Nd Zn Nd Zn Nd Zn Nd Zn Nd Zn Nd Zn Nd Zn Nd Zn Nd Zn Nd Zn Nd Zn Nd Zn Nd Zn Nd Zn Nd Zn Nd Zn Nd Zn Nd Zn Nd Zn Nd Zn Nd Zn Nd Zn Nd Zn Nd Zn Nd Zn Nd Zn Nd Zn Nd Zn Nd Zn Nd Zn Sb Sb Sb Sb Te Sb Te Sb Te Sb Sb Sb Sb Te Sb Te Sb Te Sb Sb Sb Sb Te Sb Te Sb Te Sb Sb Sb Sb Te Sb Te Sb Te Sb Sb Sb Sb Te Sb Te Sb Te Sb Sb Sb Sb Te Sb Te Sb Te Sb Sb Sb Sb Te Sb Te Sb Te", "substrate_atoms": 60, "positions_from_the_learned_potential_A": [[-7.3, -10.35, 7.11], [-5.47, -7.76, 7.39], [-7.31, -7.75, 9.95], [-5.47, -10.32, 9.66], [-7.3, -10.33, 12.54], [-5.48, -7.75, 12.54], [-7.24, -7.4, 14.99], [-6.03, -10.37, 15.53], [-7.89, -10.3, 18.07], [-6.05, -7.4, 17.74], [-7.3, -5.18, 7.11], [-5.47, -2.6, 7.39], [-7.31, -2.58, 9.95], [-5.47, -5.16, 9.66], [-7.3, -5.16, 12.54], [-5.48, -2.58, 12.54], [-7.32, -2.9, 14.96], [-5.13, -5.15, 15.73], [-7.43, -4.64, 18.88], [-5.53, -2.53, 17.23], [-3.65, -10.35, 7.11], [-9.13, -7.76, 7.39], [-3.65, -7.75, 9.95], [-9.12, -10.32, 9.66], [-3.65, -10.33, 12.54], [-1.83, -7.75, 12.54], [-3.71, -8.14, 15.55], [-8.86, -10.51, 15.18], [-4.23, -11.28, 19.5], [-8.68, -7.12, 17.45], [-3.65, -5.18, 7.11], [-1.82, -2.6, 7.39], [-3.65, -2.58, 9.95], [-1.82, -5.16, 9.66], [-3.65, -5.16, 12.54], [-1.83, -2.58, 12.54], [-3.7, -2.35, 14.92], [-2.21, -5.15, 15.75], [-3.77, -4.89, 18.5], [-1.87, -2.5, 17.2], [-3.65, -0.02, 7.11], [-5.47, -12.93, 7.39], [-7.31, -12.91, 9.95], [-5.47, -15.49, 9.66], [-3.65, 0.0, 12.54], [-5.48, -12.91, 12.54], [-7.33, -13.35, 14.91], [-1.52, -0.1, 15.66], [-3.75, -0.12, 18.39], [-5.99, -12.96, 17.52], [-7.3, -0.02, 7.11], [-9.13, -12.93, 7.39], [-3.65, -12.91, 9.95], [-9.12, -15.49, 9.66], [0.0, 0.0, 12.54], [-9.13, -12.91, 12.54], [-3.85, -12.67, 15.26], [-5.91, -0.03, 15.63], [-7.3, -0.13, 18.46], [-8.97, -13.08, 17.27], [-4.78, -0.11, 36.09], [-7.25, -0.1, 34.58], [-6.09, -2.32, 32.27], [-4.91, -0.11, 30.76], [-7.29, -0.1, 28.2], [-6.09, -2.32, 26.51], [-4.92, -0.08, 24.43], [-0.11, -0.07, 22.88], [-5.48, -2.37, 19.96], [-1.13, -2.32, 36.09], [-3.6, -2.32, 34.58], [-2.44, -4.53, 32.27], [-1.26, -2.32, 30.76], [-3.64, -2.32, 28.2], [-2.44, -4.53, 26.51], [-1.25, -2.34, 24.46], [-3.56, -3.04, 22.6], [-1.91, -2.27, 19.88], [-8.43, -6.75, 36.09], [-3.6, -6.74, 34.58], [-2.44, -8.96, 32.27], [-8.56, -6.75, 30.76], [-3.64, -6.74, 28.2], [-2.44, -8.96, 26.51], [-8.62, -6.8, 24.73], [-2.45, -5.48, 21.37], [-3.25, -8.38, 18.82], [-4.78, -4.53, 36.09], [-7.25, -4.53, 34.58], [-6.09, -6.74, 32.27], [-4.91, -4.53, 30.76], [-7.29, -4.53, 28.2], [-6.09, -6.75, 26.51], [-4.89, -4.53, 24.71], [-7.15, -4.64, 22.19], [-5.73, -6.62, 20.68], [-8.43, -11.17, 36.09], [-3.6, -11.17, 34.58], [-9.74, -13.38, 32.27], [-8.56, -11.17, 30.76], [-3.64, -11.17, 28.2], [-9.74, -13.39, 26.51], [-8.63, -11.18, 24.62], [-3.35, -10.22, 22.67], [-9.16, -13.24, 19.93], [-4.78, -8.96, 36.09], [-7.25, -8.96, 34.58], [-6.09, -11.17, 32.27], [-4.91, -8.96, 30.76], [-7.29, -8.96, 28.2], [-6.09, -11.18, 26.51], [-5.0, -8.96, 24.6], [-8.78, -8.08, 22.18], [-6.76, -10.39, 21.18], [-4.78, -13.39, 36.09], [-7.25, -13.38, 34.58], [-2.44, -0.1, 32.27], [-4.91, -13.39, 30.76], [-7.29, -13.38, 28.2], [-2.44, -0.11, 26.51], [-4.94, -13.38, 24.43], [-7.35, -12.94, 22.53], [-5.53, -14.01, 20.39]], "relaxed_positions_A": [[-7.3, -10.35, 7.11], [-5.47, -7.76, 7.39], [-7.31, -7.75, 9.95], [-5.47, -10.32, 9.66], [-7.3, -10.33, 12.54], [-5.48, -7.75, 12.54], [-7.26, -7.45, 14.98], [-5.81, -10.35, 15.2], [-7.53, -9.92, 17.76], [-6.11, -6.98, 17.55], [-7.3, -5.18, 7.11], [-5.47, -2.6, 7.39], [-7.31, -2.58, 9.95], [-5.47, -5.16, 9.66], [-7.3, -5.16, 12.54], [-5.48, -2.58, 12.54], [-7.34, -2.92, 15.03], [-5.18, -5.13, 15.7], [-7.4, -4.43, 18.81], [-5.48, -2.51, 17.19], [-3.65, -10.35, 7.11], [-9.13, -7.76, 7.39], [-3.65, -7.75, 9.95], [-9.12, -10.32, 9.66], [-3.65, -10.33, 12.54], [-1.83, -7.75, 12.54], [-3.7, -8.04, 15.55], [-8.93, -10.39, 15.04], [-3.83, -11.37, 19.44], [-8.71, -6.85, 17.37], [-3.65, -5.18, 7.11], [-1.82, -2.6, 7.39], [-3.65, -2.58, 9.95], [-1.82, -5.16, 9.66], [-3.65, -5.16, 12.54], [-1.83, -2.58, 12.54], [-3.7, -2.38, 14.92], [-2.26, -5.13, 15.63], [-3.73, -4.8, 18.39], [-1.93, -2.47, 17.17], [-3.65, -0.02, 7.11], [-5.47, -12.93, 7.39], [-7.31, -12.91, 9.95], [-5.47, -15.49, 9.66], [-3.65, 0.0, 12.54], [-5.48, -12.91, 12.54], [-7.4, -13.19, 15.13], [-1.6, -0.1, 15.41], [-3.73, -0.08, 18.14], [-5.9, -12.84, 17.6], [-7.3, -0.02, 7.11], [-9.13, -12.93, 7.39], [-3.65, -12.91, 9.95], [-9.12, -15.49, 9.66], [0.0, 0.0, 12.54], [-9.13, -12.91, 12.54], [-3.72, -12.71, 15.38], [-5.81, -0.12, 15.39], [-7.32, -0.14, 18.07], [-8.9, -12.85, 17.64], [-4.61, -0.22, 35.93], [-7.08, -0.22, 34.42], [-5.92, -2.43, 32.11], [-4.74, -0.22, 30.6], [-7.12, -0.22, 28.04], [-5.92, -2.43, 26.35], [-4.76, -0.19, 24.21], [0.15, -0.06, 22.63], [-5.45, -2.21, 19.83], [-0.96, -2.43, 35.93], [-3.43, -2.43, 34.42], [-2.27, -4.64, 32.11], [-1.09, -2.43, 30.6], [-3.47, -2.43, 28.04], [-2.27, -4.65, 26.35], [-1.06, -2.45, 24.22], [-3.4, -3.0, 22.56], [-1.92, -2.16, 19.8], [-8.27, -6.86, 35.93], [-3.43, -6.86, 34.42], [-2.27, -9.07, 32.11], [-8.39, -6.86, 30.6], [-3.47, -6.86, 28.04], [-2.27, -9.07, 26.35], [-8.45, -6.94, 24.59], [-2.42, -5.44, 21.2], [-2.96, -8.48, 18.75], [-4.61, -4.64, 35.93], [-7.08, -4.64, 34.42], [-5.92, -6.85, 32.11], [-4.74, -4.64, 30.6], [-7.12, -4.64, 28.04], [-5.92, -6.86, 26.35], [-4.74, -4.65, 24.55], [-7.06, -4.83, 21.95], [-5.69, -6.7, 20.28], [-8.27, -11.28, 35.93], [-3.43, -11.28, 34.42], [-9.57, -13.49, 32.11], [-8.39, -11.28, 30.6], [-3.47, -11.28, 28.04], [-9.57, -13.5, 26.35], [-8.47, -11.23, 24.39], [-3.24, -10.3, 22.55], [-9.22, -13.72, 20.3], [-4.61, -9.07, 35.93], [-7.08, -9.07, 34.42], [-5.92, -11.28, 32.11], [-4.74, -9.07, 30.6], [-7.12, -9.07, 28.04], [-5.92, -11.29, 26.35], [-4.9, -9.04, 24.48], [-8.84, -8.05, 21.98], [-6.54, -10.37, 20.83], [-4.61, -13.5, 35.93], [-7.08, -13.5, 34.42], [-2.27, -0.21, 32.11], [-4.74, -13.5, 30.6], [-7.12, -13.5, 28.04], [-2.27, -0.22, 26.35], [-4.71, -13.49, 24.28], [-7.1, -12.86, 22.2], [-5.44, -13.99, 20.08]], "largest_force_eV_per_A": 0.061}, "notes_on_the_results": {"warnings": ["Sb₂Te has few states at its Fermi level, which its faces, strain or doping can therefore move, and it's calculated without spin–orbit coupling.", "The joined cell has rearranged, moving an atom of Nd in NdZn by 2.0 Å and an atom of Te in Sb₂Te by 2.7 Å, and another search could end elsewhere.", "The crystals have begun to react or mix, and the values include that. These atoms have lost at least half of their shortest bonds to their own crystal, and are bonded to the other: 1 Nd of NdZn (from Zn to Te), 2 Sb of Sb₂Te (from Te to Nd) and 1 Te of Sb₂Te (from Sb to Zn).", "In the joined cell, through much of the slab of NdZn, some distances between neighbours have changed by about 0.4 Å beyond any strain, so it may no longer have the structure that is named."]}, "run_times": ["structure search with the learned potential PET-MAD and D3 (123 atoms): 351 s on 16 vCPUs (AMD EPYC).", "r²SCAN+rVV10 relaxation of a slab in our DFT code, 4 runs (63 to 123 atoms): 33 to 839 s each on 16 vCPUs (AMD EPYC).", "r²SCAN+rVV10 single point of a slab in our DFT code, 2 runs (123 atoms): 391 to 514 s each on 60 vCPUs (Intel Xeon).", "r²SCAN+rVV10 relaxation of a slab in our DFT code (60 atoms): 950 s on 16 vCPUs (Intel Xeon).", "r²SCAN+rVV10 single point of a slab in our DFT code, 3 runs (60 to 63 atoms): 172 to 233 s each on 16 vCPUs (AMD EPYC)."]}